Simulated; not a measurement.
{"formula": "(NH4)4HgBr6", "space_group": "P4/mnc", "property": "spin–orbit splittings at the band edges", "method": {"name": "r²SCAN with spin–orbit coupling", "program": "dft", "known_error": "In our tests on 11 semiconductors with no atom heavier than tellurium, r²SCAN's split-off energies were typically 5% under the measured ones (in Carrier and Wei, arXiv:cond-mat/0403409), while its gaps are usually too narrow, and its spin splittings have had only one test against measurement (Sakano et al., arXiv:1205.3005)."}, "notes": ["The bands, and so the gap, were made self-consistent with spin–orbit coupling, with no atom moved.", "The crystal has an inversion, which with time reversal keeps every level twofold, so no band's spins are split.", "The remaining notes are on the crystal's structure and ground state.", "In a crystal of molecules, the gap in r²SCAN+rVV10 was typically 35 to 45% narrower than by G₀W₀ in our tests."], "structure": {"cell": {"a": 9.006, "c": 8.802}, "sites": [["N", "8g", 0.1443, 0.6443, 0.25], ["H", "16i", 0.0549, 0.6427, 0.1762], ["H", "16i", 0.142, 0.741, 0.3111], ["Hg", "2a", 0, 0, 0], ["Br", "4e", 0, 0, 0.2883], ["Br", "8h", 0.1351, 0.3246, 0]], "relaxed_in": "r²SCAN+rVV10", "starting_structure": "a calculated one from the Materials Project"}, "values": {"r²SCAN_gap_without_the_coupling_eV": 2.53, "r²SCAN_gap_with_the_coupling_eV": 2.48, "valence_top_at": "R", "conduction_bottom_at": "Γ", "valence_spin_splitting_meV": 0, "valence_spin_splitting_coefficient_α_eV_Å": 0, "conduction_spin_splitting_meV": 0, "conduction_spin_splitting_coefficient_α_eV_Å": 0}, "ground_state": {"method": "r²SCAN+rVV10", "program": "dft", "energy_above_hull_meV_per_atom": 3, "magnetic_order": "none"}, "notes_on_the_results": {"notes": ["Without the coupling, neither edge is a threefold level that lies clear of the other bands, so no split-off energy is given."]}, "run_times": {"this_property": ["r²SCAN single point (54 atoms, 3×3×3 k-mesh): 28 s on 4 vCPUs (Intel Xeon).", "r²SCAN single point (54 atoms, 54 k-points): 18 s on 16 vCPUs (Intel Xeon).", "r²SCAN single point with band energies, 2 runs (54 atoms, 3×3×3 k-mesh): 14 s (bands at 53 k-points) and 24 s (bands at 31 k-points) on 16 vCPUs.", "r²SCAN+SOC single point with band energies (54 atoms, 3×3×3 k-mesh, with a search for the band edges over many further k-points): 36 s on 16 vCPUs (Intel Xeon).", "Together these used 26 vCPU-minutes."]}}